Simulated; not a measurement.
{"formula": "Ti4ZnSnN2", "space_group": "P-6m2", "property": "Bader charges", "method": {"name": "r²SCAN, with Bader's analysis of the density", "program": "our DFT code", "known_error": "In our tests on over 100 crystals, our DFT code's and VASP's mean charges of an element differed by 0.01 e in the median, and by about 0.3 e at most, in perchlorates, where our DFT code's match a calculation with all the electrons."}, "notes": ["Sites are numbered by element in the order of the structure's list, and are given only where an element's atoms differ by 0.05 e or more.", "A Bader charge is not an oxidation state: in a salt it's usually smaller, and in an alloy it also counts how the atoms share the space.", "Our own script averages the atoms' charges, and gives any maximum of the density on a bond between two like atoms of a non-metal or metalloid to those atoms.", "Electrons between the atoms, as in an electride, count as an atom's unless the density has a maximum there.", "The values leave out spin–orbit coupling."], "structure": {"cell": {"a": 3.059, "c": 13.476}, "sites": [["Ti", "2g", 0, 0, 0.3278], ["Ti", "2h", "1/3", "2/3", 0.1616], ["Zn", "1a", 0, 0, 0], ["Sn", "1d", "1/3", "2/3", 0.5], ["N", "2i", "2/3", "1/3", 0.2424]], "relaxed_in": "r²SCAN", "starting_structure": "a calculated one from the Open Quantum Materials Database"}, "values": {"mean_charges_e": {"Ti": 1.44, "Zn": -0.96, "Sn": -0.92, "N": -1.93}, "charges_of_unlike_sites_e": {"Ti1": 1.41, "Ti2": 1.46}, "mean_basin_volumes_Å3": {"Ti": 10.1, "Zn": 21.1, "Sn": 24.3, "N": 11.7}}, "ground_state": {"method": "r²SCAN", "program": "our DFT code", "energy_above_hull_meV_per_atom": 39, "magnetic_order": "none"}, "run_times": {"this_property": ["Our DFT code, r²SCAN single point with Bader charges (8 atoms, 1,024 k-points): 28 s on 4 vCPUs (AMD EPYC)."]}}